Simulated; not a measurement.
{"formula": "HfTcRhSn", "space_group": "F-43m", "property": "Mössbauer parameters", "of": {"nucleus": "119Sn"}, "method": {"name": "r²SCAN", "program": "dft", "known_error": "In our tests its isomer shifts missed 27 measured ones by 0.12 mm/s on average, and its splittings were typically a quarter off, and too large for tin(II)."}, "notes": ["The parameters are for atoms at rest. Velocities are for the γ ray of 23.87 keV.", "The isomer shift is against CaSnO₃ or SnO₂, from the density at the nucleus by a straight line that is fitted to the measured shifts of 27 sites. How well it ranks similar crystals hasn't been tested.", "The values leave out spin–orbit coupling."], "caution": "The crystal's structure or ground state is in some doubt; see the notes after the results.", "values": {"sites": {"Sn": {"isomer_shift_mm_per_s": 1.23, "quadrupole_splitting_mm_per_s": 0}}}, "structure": {"cell": {"a": 6.443}, "sites": [["Hf", "4a", 0, 0, 0], ["Tc", "4c", 0.25, 0.25, 0.25], ["Rh", "4d", 0.75, 0.75, 0.75], ["Sn", "4b", 0.5, 0.5, 0.5]], "relaxed_in": "r²SCAN", "starting_structure": "a calculated one from the Alexandria database"}, "ground_state": {"method": "r²SCAN", "program": "dft", "energy_above_hull_meV_per_atom": 0, "magnetic_order": "none"}, "notes_on_the_results": {"notes": ["By Löwdin's projections, Sn's valence shell holds 1.24 s and 2.88 p electrons. These counts move charge from anions to cations, so they compare only between sites with like neighbours, and to about 0.03 electron. In a few test crystals an s electron was worth about +3.6 mm/s of shift, and a p electron −0.4.", "The remaining notes are on the crystal's structure and ground state.", "The ground state's bands, in r²SCAN, touch or overlap only slightly, and that functional can close a real gap."]}, "run_times": {"this_property": ["r²SCAN single point with electric field gradients, 2 runs (4 atoms): 24 s (18×18×18 k-mesh) and 51 s (25×25×25 k-mesh) on 4 vCPUs (Intel Xeon).", "r²SCAN single point (4 atoms, 15×15×15 k-mesh): 20 s on 4 vCPUs (Intel Xeon).", "Together these used 6.3 vCPU-minutes."]}}